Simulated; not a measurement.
{"formula": "Ba4TiN4", "space_group": "P-1", "property": "effective masses", "method": {"name": "r²SCAN without spin–orbit coupling or phonons, as the bare bands' conductivity masses, averaged over each edge's carriers at 300 K", "program": "The DFT code and BoltzTraP2 26.3.1", "known_error": "In our tests against HSE06 with spin–orbit coupling, r²SCAN's mean masses were 8% off for the electrons of 12 semiconductors and 13% off for the holes of nine, which were mostly too light."}, "notes": ["A carrier's mass is the harmonic mean over directions.", "The distance to the next band is the least at one k-point, among the states within 0.1 eV of the edge.", "Coordinates of k are in the reciprocal axes of the conventional cell.", "The remaining notes are on the crystal's structure and ground state.", "The gap in r²SCAN is typically 20 to 30% too narrow, by our tests."], "structure": {"cell": {"a": 6.716, "b": 6.79, "c": 9.646, "alpha": 72.2, "beta": 79.42, "gamma": 66}, "sites": [["Ba", "2i", 0.2114, 0.005, 0.0617], ["Ba", "2i", 0.2471, 0.7304, 0.4604], ["Ba", "2i", 0.2697, 0.0766, 0.6542], ["Ba", "2i", 0.2914, 0.5245, 0.8797], ["Ti", "2i", 0.2312, 0.3381, 0.2562], ["N", "2i", 0.035, 0.1746, 0.3177], ["N", "2i", 0.0755, 0.6388, 0.1373], ["N", "2i", 0.4004, 0.3141, 0.4113], ["N", "2i", 0.4591, 0.1807, 0.1267]], "relaxed_in": "r²SCAN", "starting_structure": "a calculated one from the Materials Project"}, "values": {"electron_mass_mₑ": 0.91, "electron_masses_by_direction_mₑ": {"at 28° from the normal to the bc plane": 0.55, "at 11° from b": 0.85, "at 7° from [1−11]": 3.5}, "electron_density_of_states_mass_mₑ": 1.6, "effective_density_of_conduction_states_at_300_K_per_cm3": 5.1e+19, "conduction_bottom_at": "near k = (0.55, 0.44, 0.22)", "distance_to_the_next_conduction_band_eV": 0.26, "hole_mass_mₑ": 1.3, "hole_masses_by_direction_mₑ": {"at 23° from the normal to the ac plane": 0.95, "at 12° from [101]": 1.1, "at 26° from [10−1]": 3.0}, "hole_density_of_states_mass_mₑ": 1.3, "effective_density_of_valence_states_at_300_K_per_cm3": 3.9e+19, "valence_top_at": "zone-boundary point k = (0.5, 0.5, 0)", "distance_to_the_next_valence_band_eV": 0.28}, "ground_state": {"method": "r²SCAN", "program": "dft", "energy_above_hull_meV_per_atom": 44, "magnetic_order": "none"}, "run_times": {"this_property": ["r²SCAN single point with band energies, 5 runs (18 atoms, 24 k-points): from 14 s (bands at 74 k-points) to 27 s (bands at 320 k-points) on 16 vCPUs (AMD EPYC), summing to 1.8 min.", "r²SCAN single point with band energies (18 atoms, 24 k-points, bands at 1 k-point): 13 s on 4 vCPUs (AMD EPYC).", "BoltzTraP2, band interpolation and Boltzmann transport (18 atoms, 5 bands, 569 irreducible k-points): 5 s on 4 vCPUs (Intel Xeon).", "Together these used 30 vCPU-minutes."]}}